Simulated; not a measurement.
{"formula": "Cs3Ge2Br4Cl3", "space_group": "Imm2", "property": "band gap", "method": {"name": "HSE06, without phonons or spin–orbit coupling, but for the values that name the coupling", "program": "dft", "known_error": "In our tests on 31 oxides and halides of Zn, Cd, Ga, In, Ge, Sn or Sb, HSE06's gap was nearly always narrower than the measured one, by 0.55 eV on average."}, "notes": ["Coordinates of k are in the reciprocal axes of the conventional cell."], "values": {"band_gap_eV": 1.75, "gap_type": "direct", "valence_top_at": "zone-boundary point k = (0.5, 0, 0.5)", "conduction_bottom_at": "zone-boundary point k = (0.5, 0, 0.5)", "least_direct_gap_eV": 1.75, "band_gap_with_spin_orbit_eV": 1.7}, "structure": {"cell": {"a": 5.264, "b": 28.224, "c": 5.496}, "sites": [["Cs", "2a", 0, 0, 0], ["Cs", "4d", 0, 0.18, -0.0026], ["Ge", "4d", 0, 0.4056, 0.9926], ["Br", "4d", 0, 0.307, -0.0034], ["Br", "4d", 0, 0.4084, 0.5216], ["Cl", "2b", 0, 0.5, 0.0067], ["Cl", "4d", 0, 0.0931, 0.5029]], "relaxed_in": "r²SCAN+rVV10", "starting_structure": "a calculated one from the Alexandria database"}, "ground_state": {"method": "r²SCAN+rVV10", "program": "dft", "energy_above_hull_meV_per_atom": 14, "band_gap_eV": 1.35, "magnetic_order": "none"}, "notes_on_the_results": {"notes": ["The gap with spin–orbit coupling is HSE06's, less the 0.05 eV that the coupling takes from the gap in r²SCAN on this structure."]}, "run_times": {"this_property": ["HSE06 single point with band energies (12 atoms, 35 k-points, bands at 3 k-points): 33 s on 16 vCPUs (Intel Xeon).", "r²SCAN single point, 2 runs (12 atoms): 12 s (25 k-points) and 28 s (100 k-points) on 4 vCPUs (Intel Xeon).", "r²SCAN single point with band energies (12 atoms, 25 k-points, bands at 47 k-points): 16 s on 16 vCPUs (Intel Xeon).", "r²SCAN single point with band energies (12 atoms, 25 k-points, bands at 9 k-points): 14 s on 4 vCPUs (Intel Xeon).", "r²SCAN+SOC single point with band energies (12 atoms, 25 k-points, with a search for the band edges over many further k-points): 51 s on 16 vCPUs (Intel Xeon).", "Together these used 30 vCPU-minutes.", "Of these, the runs added for a study of the band edges with spin–orbit coupling (methods run: r²SCAN, r²SCAN+SOC) used 21 vCPU-minutes.", "A calculation may also rest on runs that weren't added for it."]}}